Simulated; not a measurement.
{"formula": "AgPbI3", "space_group": "Cmc2_1", "property": "orbital make-up of the electronic states", "method": {"name": "r²SCAN+rVV10, with Löwdin's projections of the states", "program": "our DFT code", "known_error": "In our tests on 61 crystals, our DFT code and VASP agreed within 0.05 eV on a centre and 1 point on a share nine times in ten, but another choice of orbitals often changes a share by 10 to 60% of itself, and typically moves a centre by 0.1 eV, or by 0.3 for an early metal's d and 0.7 for a metal's p."}, "notes": ["Our DFT code projects the states on free atoms' orbitals, made orthogonal by Löwdin's method, and our own script averages over energy, so counts and shares are approximate.", "A shell's centre is the mean energy of the middle 80% of its filled states, over all its element's atoms, and its marks are the means around their 10% and 90% points. Its count includes its share of the bonds, so a formally empty shell has one too.", "Energies are from the valence-band top, and states are counted down to −12 eV, or −17 for Pb 6s, Pb 6p and I 5p. A shell may have gaps between its marks, so its centre is a mean and needn't be a level. Weight in a distant band can pull a mark far out, and the centre too.", "The shares of the highest filled and the lowest empty state are means over any states that are degenerate with them. Those within 0.3 eV can differ, since a flatter band nearby can outweigh that state.", "The rest of the states lies in shells that aren't named, such as most elements' outer s, or in no orbital, as between the atoms. Most metals' empty p shells aren't projected on, so their neighbours' counts and shares take in part of that weight.", "These states are calculated without spin–orbit coupling, which would split I 5p and Pb 6p.", "The remaining notes are on the crystal's structure and ground state.", "r²SCAN+rVV10 puts Cu's and Ag's filled d levels too high, so such a compound's gap is typically 1 to 2 eV too narrow, and can close.", "With spin–orbit coupling a gap in r²SCAN+rVV10 is usually too narrow, so it needn't be nearer the real one than the gap without."], "values": {"filled_shells": {"Ag 4d": {"electrons_per_atom": 9.9, "centre_eV": -2.67, "lower_mark_eV": -3.5, "upper_mark_eV": -0.9}, "Pb 6s": {"electrons_per_atom": 2.0, "centre_eV": -7.12, "lower_mark_eV": -8.9, "upper_mark_eV": -1.6}, "Pb 6p": {"electrons_per_atom": 1.6, "centre_eV": null, "lower_mark_eV": null, "upper_mark_eV": -1.4}, "I 5p": {"electrons_per_atom": 5.3, "centre_eV": -1.79, "lower_mark_eV": -3.4, "upper_mark_eV": -0.4}}, "shares_within_0.3_eV_of_the_valence_band_top_percent": {"I 5p": 75, "Ag 4d": 18, "Pb 6s": 4, "Pb 6p": 1, "the rest": 1}, "shares_within_0.3_eV_of_the_conduction_band_bottom_percent": {"Pb 6p": 72, "I 5p": 11, "the rest": 16}, "shares_of_the_highest_filled_state_percent": {"I 5p": 77, "Ag 4d": 17, "Pb 6s": 3, "Pb 6p": 1, "the rest": 2}, "shares_of_the_lowest_empty_state_percent": {"Pb 6p": 77, "I 5p": 10, "the rest": 12}}, "structure": {"cell": {"a": 4.624, "b": 22.988, "c": 7.404}, "sites": [["Ag", "4a", 0, 0.1122, 0], ["Pb", "4a", 0, 0.3431, 0.1013], ["I", "4a", 0, 0.0961, 0.3788], ["I", "4a", 0, 0.2256, 0.8394], ["I", "4a", 0, 0.4465, 0.3714]], "relaxed_in": "r²SCAN+rVV10", "starting_structure": "a calculated one from the Alexandria database"}, "ground_state": {"method": "r²SCAN+rVV10", "program": "our DFT code", "energy_above_hull_meV_per_atom": 30, "magnetic_order": "none"}, "notes_on_the_results": {"notes": ["Part of Pb 6p lies far down, among the s bands, which pull its lower mark down to −11.4 eV, and can pull its centre too, which comes out at −3.47 eV, so neither is given as a value."]}, "run_times": {"this_property": ["Our DFT code, r²SCAN+rVV10 single point with density of states (10 atoms, 144 k-points, 1,152-point k-mesh for the density of states): 2.2 min on 16 vCPUs (Intel Xeon)."]}}